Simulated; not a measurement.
{"formula": "Nb4AuC2Sb", "space_group": "P-6m2", "property": "electric field gradients and quadrupole couplings", "method": {"name": "r²SCAN", "program": "dft", "known_error": "These runs use's own PAW data, which differ from the ground state's."}, "notes": ["The gradients are for atoms at rest. Vzz is the tensor's principal value of largest size. A coupling is the size of eQVzz/h, for the isotope's tabulated quadrupole moment Q (Stone, IAEA, INDC(NDS)-0833, 2021). A site's number counts its element's sites in the structure's order.", "Spin–orbit coupling is left out, which can move the gradients at and beside Au and Sb. In our tests it moved some heavy elements' by next to nothing, and Bi's in Bi₂Se₃ by over half.", "At Nb1, Nb2, C and Sb, a coarser mesh of k-points may change the gradient by up to a quarter, or by 0.04 × 10²¹ V/m² where it is small."], "caution": "Some of these results are doubtful; see the notes after them.", "structure": {"cell": {"a": 3.281, "c": 13.266}, "sites": [["Nb", "2g", 0, 0, 0.3353], ["Nb", "2h", "1/3", "2/3", 0.1648], ["Au", "1a", 0, 0, 0], ["C", "2i", "2/3", "1/3", 0.2481], ["Sb", "1d", "1/3", "2/3", 0.5]], "relaxed_in": "r²SCAN", "starting_structure": "a calculated one from the Open Quantum Materials Database"}, "values": {"sites": {"Nb1": {"Vzz_1e21_V_per_m2": 2.3, "asymmetry": 0.0, "isotope": "93Nb", "quadrupole_coupling_size_MHz": 17.8, "highest_NQR_line_MHz": 2.97}, "Nb2": {"Vzz_1e21_V_per_m2": 1.71, "asymmetry": 0.0, "isotope": "93Nb", "quadrupole_coupling_size_MHz": 13.2, "highest_NQR_line_MHz": 2.2}, "Au": {"Vzz_1e21_V_per_m2": -36.5, "asymmetry": 0.0, "Vzz_axis": "along c", "isotope": "197Au", "quadrupole_coupling_size_MHz": 483, "highest_NQR_line_MHz": 242}, "C": {"Vzz_1e21_V_per_m2": 0.01}, "Sb": {"Vzz_1e21_V_per_m2": -16.7, "asymmetry": 0.0, "isotope": "121Sb", "quadrupole_coupling_size_MHz": 219, "highest_NQR_line_MHz": 65.8}}}, "ground_state": {"method": "r²SCAN", "program": "dft", "energy_above_hull_meV_per_atom": 52, "magnetic_order": "none"}, "notes_on_the_results": {"notes": ["By Löwdin's projections in the DFT code, Au's d orbitals hold 9.56 electrons, and dxy + dx²−y² − (dxz + dyz)/2 − dz² is +0.09, with z along the axis of Vzz. These counts move charge from anions to cations, so they compare only between sites with like neighbours, and to about 0.03 electron. A positive imbalance makes Vzz more positive, but uneven p orbitals, which aren't counted, often outweigh it.", "The gradient at Au is less sure than the known error says. Those of linear gold(I) were 11 to 38% too small, and those of square-planar gold(III) up to 1.9 mm/s off, most of all where the measured one is near zero.", "At C the asymmetry comes out as 0.00. Only Vzz is given as a value, and it shows only that the gradient is near zero, since in a metal so small a one may be mostly the k-mesh's noise."]}, "run_times": {"this_property": ["r²SCAN single point with electric field gradients (8 atoms, 4,375 k-points): 32 s on 4 vCPUs (AMD EPYC).", "r²SCAN single point with electric field gradients on a coarser k-mesh as a check (8 atoms, 1,805 k-points): 60 s on 4 vCPUs (Intel Xeon).", "r²SCAN single point (8 atoms, 900 k-points): 21 s on 4 vCPUs (AMD EPYC).", "Together these used 7.5 vCPU-minutes."]}}